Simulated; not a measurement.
{"step": "Co(acac)3* → Co(CH3C(O)CHC(CH2)O)(acac)2* + H*", "covered_by": "Si*, 22 in the cell, or 14.1 a nm²", "abbreviations": {"acac": "acetylacetonate, C5H7O2"}, "face": "CoSi(100)", "about": "Part of a network of reactions for the thermal atomic layer deposition of CoSi on itself. The slab was cut from the crystal at rev-vdW-DF2's lattice (a = 4.419 Å), and is 7.5 Å thick, with its lowest 50% of atoms held and Co and Si outermost. In rev-vdW-DF2 it had the lowest surface energy, by only 1 to 3%, of 29 endings of 6 low-index faces that aren't polar, each in its smallest cell, at chemical potentials midway between those of the film's equilibria with its two neighbouring solids. In rev-vdW-DF2's tests of this slab with Cl, CO and an adatom, a finer k-mesh than the energies' moved an energy of adsorption by up to 0.008 eV (0.5%), a wider cell (where the site was the same) by 0.005 eV (0.3%), and more held layers by 0.01 eV (0.7%), where the percentages are of those energies' mean size. The clean slab has no moment in rev-vdW-DF2, but r²SCAN+rVV10 has a magnetic state that is 20 meV an atom lower, which isn't used.", "method": "Plane-wave PAW DFT in our DFT code. rev-vdW-DF2 made the structures and vibrations, from starts that learned potentials proposed, and r²SCAN+rVV10, optB88-vdW and RPBE are single points on those structures. optB88-vdW is close kin to rev-vdW-DF2, so their agreement shows little. RPBE has no dispersion, so it binds large fragments too weakly, to the slab and to each other. A star marks what is adsorbed. Energies are electronic, with no zero-point energy unless they say so. PET-MAD ran with D3 dispersion. The slab is Co64Si64, with its lowest 64 atoms held, in a cell of 1.56 nm² by 30 Å, with a dipole correction. Its k-mesh is 2×2 shifted for structures and 2×2 shifted for energies, which are extrapolated from a Gaussian smearing of 0.2 eV. Each energy had a search for lower electronic states. rev-vdW-DF2's also tested for a magnet, and the other methods have spin only where it found one. In a bond or a structure the slab's atoms are marked (s) and the layer's (l), and z is from the slab's highest atom under the layer alone. Atoms count as bonded within 1.22 times the sum of their covalent radii plus 0.1 Å, and hollows of different stacking aren't told apart. Wavenumbers are with the slab held still, so by the reduced mass the stretch of a bond to one of its atoms is too low, by up to about half where that atom is much the lighter. The layer is held still too, so the stretch of a heavy atom's bond to one of its light atoms can be several times too low. The layer serves as the surface. Its atoms stay near their places in the lowest arrangement found in which all touch the slab, and none of the slab's moves by over about 1.8 Å. Each energy is taken against that layer alone. Whatever the equation names is added to the whole layer. Whether such a layer would form, or last at a process's temperature, isn't tested here. Each reactant and product is at its lowest found, in a cell of its own with the whole layer. But Co(acac)3* was sought by landing the free molecule, so a lower form may lie behind a barrier. A path may pass through such a form, and the values still count from the given one.", "the_layer_alone_in_rev-vdW-DF2": {"copies_by_their_bonds": {"Si to 1 Co and 1 Si": 10, "Si to 2 Co and 2 Si": 4, "Si to 2 Co and 3 Si": 2, "Si to 1 Co": 2, "Si to 2 Co and 1 Si": 2, "Si to 1 Si": 2}, "contacts_of_bonding_length_between_copies": {"Si–Si": 30}}, "search": "The learned potential PET-MAD began 18 scans and 40 guesses with the bonds half made, and refined the lowest. DFT tried 2 of its lowest paths, and a lower one may exist. Moves between sites are taken to be faster than the step.", "known_errors": ["Against 15 barriers of small molecules on Ru, Rh, Ir and NiAl, derived from measurements (three are those of functionals that match molecular beams, one of them RPBE), the mean absolute error was 0.41 eV (46% of the mean size) in rev-vdW-DF2, 0.50 (55%) in r²SCAN+rVV10, 0.35 (39%) in optB88-vdW and 0.16 (18%) in RPBE. On average rev-vdW-DF2 put the 7 from the gas 0.56 eV (77%) too low, the 5 splittings on the surface 0.29 eV (31%) too low and the 3 recombinations 0.28 eV (22%) too high. In rev-vdW-DF2, 29 differences between them of over 0.2 eV (0.87 on average) were 58% off, and 86% had the right sign. So rev-vdW-DF2 missed our pass mark (0.2 eV and 25%, with differences under 50% off and 85% right in sign). RPBE met it. Trends between faces are barely tested. No measured case had a halogen, a precursor or a large ligand, or was on Mo or a silicide.", "In all 26 whole reactions that were checked against tabulated enthalpies (of metal halides, carbonyls and RuO₄), all four methods put the way from the gaseous precursor to the film too far uphill, by a mean 1.6 to 1.9 eV a molecule (47% to 57% of the mean size). Their spread doesn't show this error, and how it's shared among the steps is unknown.", "That check is of clean faces. Among spectators only two values were checked, water's binding among O on Ru and CO's barrier to burning among O on Rh (with 0.44 of a layer, against the measured 0.5), and the mean absolute error was 0.18 eV (20% of the mean size) in rev-vdW-DF2, 0.33 (37%) in r²SCAN+rVV10, 0.18 (21%) in optB88-vdW and 0.27 (30%) in RPBE. These are too few for a pass.", "A lower arrangement may exist. A fragment that is no step's reactant has seldom had such a start.", "Of 161 random states and tops on covered faces, a search twice as long from another seed found one lower by over 0.1 eV for 29 (18%), by 1.12 eV at most, and only a higher one for 25. It found one for 1 of the 2 that had none.", "In 14 random cases with no spin in the narrower cells, VASP's r²SCAN+rVV10 gave the saddles' heights over their two ends within 0.008 eV of this program's on average (1.0% of their mean size), and 0.04 eV at worst."], "outcome": "The top is a saddle that was converged on DFT's forces, with a negative curvature along its mode. DFT relaxations from its two sides gave the structures before and after it. Those could stop at 0.05 eV/Å, so either may be a shelf and no true minimum.", "top_above_the_reactants_eV": {"covered": {"rev-vdW-DF2": 1.08, "r²SCAN+rVV10": 1.13, "optB88-vdW": 1.13, "RPBE": 0.73, "range": "0.40 eV, 39% of their mean size (0.05 eV without RPBE)"}, "clean": {"rev-vdW-DF2": 0.73, "r²SCAN+rVV10": 0.72, "optB88-vdW": 0.82, "RPBE": 1.01}}, "top_above_the_free_molecule_eV": {"covered": {"rev-vdW-DF2": 0.26, "r²SCAN+rVV10": 0.27, "optB88-vdW": -0.06, "RPBE": 2.59, "range": "2.65 eV, 333% of their mean size (0.33 eV without RPBE)", "signs": "differ"}, "clean": {"rev-vdW-DF2": -1.43, "r²SCAN+rVV10": -1.83, "optB88-vdW": -1.5, "RPBE": 1.8}}, "rise_of_the_top_from_the_clean_face_eV": {"rev-vdW-DF2": 1.7, "r²SCAN+rVV10": 2.09, "optB88-vdW": 1.44, "RPBE": 0.79, "range": "1.30 eV, 86% of their mean size (0.65 eV without RPBE)", "signs": "agree"}, "rates": {"about": "By transition-state theory, at kT/h over the highest in free energy of the top and the two sides, with no tunnelling, diffusion or count of equivalent paths. Where two fragments meet, a constant is per site, and is to be multiplied by both coverages. The adsorbate's atoms vibrate harmonically on a rigid slab, with imaginary modes and those under 50 cm⁻¹ raised to that, which understates the entropy of what is loosely bound. They leave out the layer's own vibrations and the entropy of its arrangements. The products apart have no energy here, so no rise to them is counted.", "°C": [200, 300, 400], "forward": {"rev-vdW-DF2_zero_point_change_to_the_top_eV": -0.2, "rev-vdW-DF2_prefactor_over_the_top_at_300_°C_per_s": "5.0e+13", "log10_rate_constant_per_s": {"rev-vdW-DF2": [4.2, 6.0, 7.2], "r²SCAN+rVV10": [3.7, 5.5, 6.8], "optB88-vdW": [3.7, 5.5, 6.8], "RPBE": [7.9, 9.0, 9.8], "range": [4.2, 3.5, 3.0], "range_without_RPBE": [0.5, 0.5, 0.4]}}, "from_the_gas": {"about": "Of an ideal gas that is trapped at every collision, and then either leaves or takes this step, on 15 sites a nm².", "collisions_per_site_and_s_at_10_Pa": [4300.0, 3900.0, 3600.0], "log10_chance_per_collision": {"rev-vdW-DF2": [-8.5, -8.2, -8.0], "r²SCAN+rVV10": [-8.5, -8.3, -8.0], "optB88-vdW": [-5.1, -5.4, -5.6], "RPBE": [-33.3, -28.7, -25.4], "range": [28.2, 23.3, 19.8], "range_without_RPBE": [3.4, 2.9, 2.4]}}}, "in_rev-vdW-DF2": {"apart": {"Co(acac)3*": "O to 1 Si (×2); C to 1 Si", "H*": "H to 1 Si"}, "along_the_path": {"before": {"eV_against_the_top_on_the_structures_mesh": -0.8, "parting_C11–H12_Å": 1.11, "bonded": "O to 1 Si (×2)"}, "top": {"eV_against_the_top_on_the_structures_mesh": 0.0, "parting_C11–H12_Å": 1.54, "bonded": "H to 1 Si; O to 1 Si (×2)"}, "after": {"eV_against_the_top_on_the_structures_mesh": -1.12, "parting_C11–H12_Å": 3.12, "bonded": "C to 1 Si; H to 1 Si; O to 1 Si (×2)"}}, "at_the_top": {"bonds_to_the_slab_Å": {"H12–Si(l)": [1.65], "O15–Si(l)": [1.82], "O21–Si(l)": [1.8]}, "own_bonds_Å": {"C2–C6": 1.5, "Co1–O7": 1.88, "C6–O7": 1.3, "C6–C8": 1.39, "C8–C10": 1.42, "C10–C11": 1.39, "Co1–O15": 2.06, "C10–O15": 1.4, "C16–C20": 1.49, "Co1–O21": 2.03, "C20–O21": 1.37, "C20–C22": 1.37, "C22–C24": 1.43, "C24–C25": 1.5, "Co1–O29": 1.91, "C24–O29": 1.27, "C30–C34": 1.51, "Co1–O35": 1.9, "C34–O35": 1.28, "C34–C36": 1.4, "C36–C38": 1.4, "C38–C39": 1.51, "Co1–O43": 1.89, "C38–O43": 1.27}, "bader_charge_e": -1.39, "bader_charges_e": {"Co1": 1.35, "C2": 0.02, "C6": 0.69, "O7": -1.06, "C8": -0.05, "C10": 0.49, "C11": -0.06, "O15": -1.27, "C16": 0.02, "C20": 0.51, "O21": -1.29, "C22": -0.01, "C24": 0.78, "C25": 0.01, "O29": -1.07, "C30": 0.02, "C34": 0.75, "O35": -1.07, "C36": -0.06, "C38": 0.76, "C39": 0.02, "O43": -1.06}, "work_function_eV": {"the_layer_alone": 4.49, "with_it": 3.39}, "moment_of_the_cell_μB": 0.39, "wavenumbers_cm-1": "876i 32 41 44 51 60 68 73 78 85 94 97 101 102 121 129 144 163 170 183 189 191 194 207 211 230 235 243 248 267 318 327 332 347 361 386 405 412 426 432 446 455 498 531 539 554 571 585 608 616 632 644 657 672 673 737 755 773 804 865 879 912 917 933 937 976 980 984 986 994 1002 1005 1007 1009 1012 1015 1018 1135 1153 1178 1215 1220 1252 1265 1323 1336 1340 1341 1343 1344 1355 1382 1388 1401 1404 1408 1414 1419 1422 1423 1427 1428 1445 1451 1479 1507 1536 1549 1557 2883 2914 2933 2951 2953 2963 2985 2990 3008 3011 3028 3031 3034 3043 3051 3051 3079 3092 3116 3125", "structure_Å": "Co1 0.00 0.00 5.52; C2 -1.08 4.00 5.76; H3 -2.02 4.00 5.20; H4 -1.34 3.97 6.83; H5 -0.54 4.94 5.54; C6 -0.26 2.80 5.39; O7 -0.87 1.67 5.59; C8 1.03 2.93 4.90; H9 1.52 3.90 4.99; C10 1.82 1.86 4.41; C11 3.21 1.91 4.32; H12 3.60 2.85 3.15; H13 3.72 2.61 4.99; H14 3.75 1.01 4.05; O15 1.15 0.72 3.97; C16 -3.55 -1.83 5.12; H17 -3.95 -2.84 5.24; H18 -4.12 -1.30 4.34; H19 -3.68 -1.27 6.06; C20 -2.09 -1.85 4.83; O21 -1.56 -0.66 4.39; C22 -1.26 -2.90 5.13; H23 -1.73 -3.87 5.34; C24 0.16 -2.82 5.25; C25 0.98 -4.07 5.28; H26 0.38 -4.95 5.56; H27 1.38 -4.26 4.26; H28 1.83 -3.96 5.95; O29 0.80 -1.72 5.36; C30 -2.01 -0.63 9.12; H31 -2.87 0.02 8.90; H32 -1.73 -0.52 10.17; H33 -2.33 -1.67 8.94; C34 -0.88 -0.28 8.19; O35 -1.12 -0.53 6.96; C36 0.31 0.27 8.69; H37 0.39 0.42 9.77; C38 1.41 0.61 7.89; C39 2.67 1.15 8.51; H40 3.54 0.60 8.13; H41 2.64 1.10 9.61; H42 2.79 2.21 8.21; O43 1.46 0.50 6.62; Si(l) 3.63 3.76 1.77; Si(l) 0.67 0.37 2.25; Si(l) -1.56 -0.31 2.62"}}, "notes": ["Co(acac)3* is taken as it lands from the gas, with no full bond from its Co to the slab. A form with one may be much lower, and may be the one in which it lands on another face.", "In RPBE the reactant lies above the free molecule at this structure, so barriers and rates from that state mean little there."], "doubts": ["Some of these results are doubtful; see the notes after them."], "notes_on_the_results": {"doubts": ["Co(acac)3* moves an atom of the slab or the layer by 0.8 Å, so it doesn't simply lie on the face as that was cut.", "Co(acac)3* has a moment, but r²SCAN+rVV10 would make the whole slab a magnet. So that method ran without spin, and its energy includes rev-vdW-DF2's change with spin, of -0.00 eV.", "The top moves an atom of the slab or the layer by 0.87 Å, so it doesn't simply lie on the face as that was cut.", "The top has a moment, but r²SCAN+rVV10 would make the whole slab a magnet. So that method ran without spin, and its energy includes rev-vdW-DF2's change with spin, of -0.02 eV."]}, "run_times": ["a search for a fragment's layers with the learned potential PET-MAD (160 atoms): 7,965 s on 16 vCPUs (AMD EPYC).", "anneals by molecular dynamics, and relaxations with a learned potential, and not DFT (150 atoms): 121 s on one shared H100.", "relaxations with a learned potential, and not DFT (150 atoms): 2 s on one shared H100.", "rev-vdW-DF2 relaxation of a slab in our DFT code, 5 runs (150 atoms): 144 to 578 s each on 16 vCPUs (AMD EPYC, Intel Xeon).", "rev-vdW-DF2 single point on a slab in our DFT code, with a search for lower electronic states, 5 runs (150 to 193 atoms): 52 to 1,155 s each on 16 vCPUs (AMD EPYC, Intel Xeon).", "a search for a fragment's poses with the learned potential PET-MAD (193 atoms): 3,275 s on 16 vCPUs (Intel Xeon).", "a search for a step's saddles with the learned potential PET-MAD (193 atoms): 3,180 s on 16 vCPUs (Intel Xeon).", "rev-vdW-DF2 search for a saddle and its ends in our DFT code, with the learned potential PET-MAD choosing the steps (193 atoms): 11,546 s on 16 vCPUs (Intel Xeon).", "r²SCAN+rVV10 single point on a slab in our DFT code, with a search for lower electronic states, 2 runs (150 to 193 atoms): 358 to 496 s each on 16 vCPUs (Intel Xeon).", "optB88-vdW single point on a slab in our DFT code, with a search for lower electronic states, 2 runs (150 to 193 atoms): 60 to 1,025 s each on 16 vCPUs (AMD EPYC, Intel Xeon).", "RPBE single point on a slab in our DFT code, with a search for lower electronic states, 2 runs (150 to 193 atoms): 80 to 1,519 s each on 16 vCPUs (Intel Xeon).", "rev-vdW-DF2 force constants of an adsorbate by finite differences in our DFT code, 8 runs (193 atoms): 2,193 to 8,985 s each on 16 vCPUs (Intel Xeon)."]}